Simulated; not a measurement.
{"formula": "CaSc2Pd3", "space_group": "P4/mmm", "property": "electron–phonon coupling and superconductivity", "method": {"name": "Harmonic phonons and their coupling to the electrons by linear response in r²SCAN, without spin–orbit coupling, and then the isotropic Eliashberg equations, with an assumed μ* of 0.13, the conventional value (arXiv:cond-mat/9604124), which we take at the phonons' root mean square energy", "program": "dft", "known_error": "In our tests on 39 superconductors it gave 0.3 to 5.5 times the measured transition temperature, and typically 1.3 times, on 20 its λ was typically 1.5 times the value inferred from experiment, and a few metals that hardly superconduct, or don't, got transitions of up to 12 K."}, "notes": ["The mesh of phonons stands for a supercell 13 Å wide. The electrons' smearing of 0.4 eV, with which the phonons were calculated, can hide a weak charge-density wave. For the sums over the Fermi surface, the phonons and their coupling were interpolated onto a much denser mesh.", "A transition temperature of zero means that none was found down to 0.1 K."], "caution": "Some of these results are doubtful; see the notes after them.", "values": {"electron_phonon_coupling_lambda": 0.25, "lambda_by_the_element_that_moves": {"Ca": 0.03, "Sc": 0.07, "Pd": 0.15}, "three_lowest_branches_share_of_lambda_percent": 29, "most_strongly_coupled_share_of_the_zone_that_gives_half_of_lambda_percent": 41, "superconducting_temperature_K": 0.0, "superconducting_temperature_at_other_mu_star_K": {"0.10": 0, "0.16": 0}, "superconducting_temperature_anisotropic_K": 0.0, "sommerfeld_coefficient_with_phonon_enhancement_mJ_per_K2_per_mol_of_formula_units": 10, "states_of_both_spins_at_fermi_level_per_eV_per_atom": 0.57, "plasma_energy_eV": 5.6, "root_mean_square_fermi_speed_1e6_m_per_s": 0.64, "coupling_weighted_logarithmic_mean_phonon_energy_meV": 12, "coupling_weighted_root_mean_square_phonon_energy_meV": 16, "lambda_times_mean_square_phonon_energy_meV2": 67, "phonon_energy_below_which_half_of_lambda_lies_meV": 11, "highest_phonon_energy_meV": 33}, "structure": {"cell": {"a": 3.337, "c": 10.323}, "sites": [["Ca", "1a", 0, 0, 0], ["Sc", "2g", 0, 0, 0.3407], ["Pd", "1d", 0.5, 0.5, 0.5], ["Pd", "2h", 0.5, 0.5, 0.2009]], "relaxed_in": "r²SCAN", "starting_structure": "a calculated one from the Alexandria database"}, "ground_state": {"method": "r²SCAN", "program": "dft", "energy_above_hull_meV_per_atom": 0, "magnetic_order": "none"}, "notes_on_the_results": {"notes": ["With an eighth of the points on the mesh for the Fermi surface, λ comes out 1% higher. The full mesh's density of states is within 3% of the converged one. The phonons' own mesh wasn't refined. At q = (0, 0, 0.5), q = (0.5, 0, 0.5) and q = (0.5, 0.5, 0.5) in the reciprocal axes of the cell that is given, where a distortion would double the primitive cell, the phonons are merely interpolated, so an instability there could be missed."]}, "run_times": {"this_property": ["r²SCAN single point, 2 runs (6 atoms): 6 s (100 k-points) and 24 s (726 k-points) on 4 vCPUs (Intel Xeon).", "r²SCAN relaxation (6 atoms, 324 k-points, 5 steps): 24 s on 4 vCPUs (Intel Xeon).", "r²SCAN relaxation (6 atoms, 726 k-points, 5 steps): 10 s on 16 vCPUs (Intel Xeon).", "r²SCAN DFPT electron–phonon coupling with its ground state, Boltzmann resistivity and Eliashberg equations (6 atoms, 128 k-points, 16-point q-mesh, 3,456-point fine k- and q-mesh): 42 min on 16 vCPUs (Intel Xeon).", "Together these used 11 vCPU-hours."]}}